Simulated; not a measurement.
{"formula": "FeRh4IrPt2", "space_group": "P2/m", "property": "plasma frequency and Fermi velocity", "method": {"name": "r²SCAN", "program": "The DFT code and BoltzTraP2 26.3.1", "known_error": "In our tests on 28 metals, its plasma frequencies missed the measured ones by 13% in the median and were mostly too high, most of all in the magnets Fe and FeSn, at 1.7 and 2.6 times the measured."}, "notes": ["BoltzTraP2 interpolated the bands from 14450 irreducible k-points. The sums over the Fermi surface are at 300 K, without spin–orbit coupling. The plasma frequency is Drude's, unscreened. All electrons are taken to have one mean free path λ, which isn't calculated. Correlations that make electrons heavier are left out.", "These are the figures of the magnetic order that is given, and can change much with that order.", "The remaining notes are on the crystal's structure and ground state.", "r²SCAN puts the magnetic metals Cr, Fe and Co too low in energy beside many of their compounds, so one that has been made can seem unstable, most of all where that element is among its competing phases.", "r²SCAN can give a metal moments that are too large, or that the real one lacks, and can choose the wrong order."], "structure": {"cell": {"a": 4.662, "b": 2.72, "c": 9.016, "beta": 100.38}, "sites": [["Fe", "1a", 0, 0, 0], ["Rh", "2m", 0.2562, 0, 0.7596], ["Rh", "2n", 0.2401, 0.5, 0.2381], ["Ir", "1e", 0.5, 0.5, 0], ["Pt", "1f", 0, 0.5, 0.5], ["Pt", "1g", 0.5, 0, 0.5]], "relaxed_in": "r²SCAN", "starting_structure": "a calculated one from the Alexandria database"}, "values": {"plasma_frequency_eV": 4.82, "rms_fermi_velocity_1e5_m_per_s": 3.55, "resistivity_times_mean_free_path_1e-16_ohm_m2": 8.55, "lowest_plasma_frequency_eV": 2.67, "highest_plasma_frequency_eV": 6.61, "resistivity_times_mean_free_path_along_best_axis_1e-16_ohm_m2": 4.93, "resistivity_times_mean_free_path_along_worst_axis_1e-16_ohm_m2": 22.0}, "ground_state": {"method": "r²SCAN", "program": "dft", "energy_above_hull_meV_per_atom": 63, "magnetic_order": "antiferromagnetic"}, "notes_on_the_results": {"notes": ["The plasma frequency is 6.61 eV along b, 4.33 at 2° from the normal to the bc plane and 2.67 at 2° from c, with a root mean square of 4.82. On their own k-mesh, these sums have 0.99 states per eV and atom at the Fermi level.", "The resistivity times λ is 4.93 × 10⁻¹⁶ Ω m² along b, 9.78 normal to the bc plane and 22.0 along c, with a harmonic mean of 8.55."]}, "run_times": {"this_property": ["r²SCAN single point with band energies, 88 runs (16 atoms, 432 k-points, spin-polarised): from 44 s (bands at 160 k-points) to 5.3 min (bands at 295 k-points) on 16 vCPUs, summing to 1.9 h.", "BoltzTraP2, band interpolation and Boltzmann transport, 4 runs (16 atoms, 46 bands): from 9 s (248 irreducible k-points) to 28 s (1,826 irreducible k-points) on 4 vCPUs (AMD EPYC), summing to 64 s.", "BoltzTraP2, band interpolation and Boltzmann transport, 2 runs (16 atoms, 46 bands): 1.9 min (5,075 irreducible k-points) and 11 min (14,450 irreducible k-points) on 32 vCPUs.", "Together these used 37 vCPU-hours."]}}